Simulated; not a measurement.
{"formula": "V3Se2S2", "space_group": "C2/m", "property": "plasma frequency and Fermi velocity", "method": {"name": "r²SCAN", "program": "The DFT code and BoltzTraP2 26.3.1", "known_error": "In our tests on 28 metals, its plasma frequencies missed the measured ones by 13% in the median and were mostly too high, most of all in the magnets Fe and FeSn, at 1.7 and 2.6 times the measured."}, "notes": ["BoltzTraP2 interpolated the bands from 3522 irreducible k-points. The sums over the Fermi surface are at 300 K, without spin–orbit coupling, averaged over magnetic domains. The plasma frequency is Drude's, unscreened. All electrons are taken to have one mean free path λ, which isn't calculated. Correlations that make electrons heavier are left out.", "These are the figures of the magnetic order that is given, and can change much with that order.", "The remaining notes are on the crystal's structure and ground state.", "r²SCAN can give a metal moments that are too large, or that the real one lacks, and can choose the wrong order.", "r²SCAN's large moments on V made several metals' volumes over 5% too large in our tests."], "caution": "Some of these results are doubtful; see the notes after them.", "values": {"plasma_frequency_eV": 0.38, "rms_fermi_velocity_1e5_m_per_s": 1.6, "resistivity_times_mean_free_path_1e-16_ohm_m2": 633, "lowest_plasma_frequency_eV": 0.2, "highest_plasma_frequency_eV": 0.56, "resistivity_times_mean_free_path_along_best_axis_1e-16_ohm_m2": 308, "resistivity_times_mean_free_path_along_worst_axis_1e-16_ohm_m2": null}, "structure": {"cell": {"a": 13.225, "b": 3.537, "c": 6.189, "beta": 118.33}, "sites": [["V", "2a", 0, 0, 0], ["V", "4i", 0.26, 0, 0.3044], ["Se", "4i", 0.3663, 0, 0.0339], ["S", "4i", 0.1204, 0, 0.4414]], "relaxed_in": "r²SCAN", "starting_structure": "a calculated one from the Alexandria database"}, "ground_state": {"method": "r²SCAN", "program": "dft", "energy_above_hull_meV_per_atom": 0, "magnetic_order": "antiferromagnetic"}, "notes_on_the_results": {"notes": ["The plasma frequency is 0.56 eV at 25° from the normal to the ab plane, 0.26 along b and 0.20 at 6° from [10−1], with a root mean square of 0.38. On their own k-mesh, these sums have 0.039 states per eV and atom at the Fermi level.", "The resistivity times λ is 308 × 10⁻¹⁶ Ω m² at 25° from the normal to the ab plane, 1200 along b and 1600 at 7° from [10−1], with a harmonic mean of 633. A product of over 999 isn't given as a value, since it is only rough, and the k-mesh's noise can make it far too low.", "A plasma frequency under 0.2 eV may be mostly the k-mesh's noise.", "In this method it has few carriers, whose number rests on a slight overlap of the bands, so these figures are only rough.", "The remaining notes are on the crystal's structure and ground state.", "In its magnetic order, a distortion strains the crystal by up to 0.9% and shifts atoms by up to 0.03 Å, which is averaged out in the structure that is given.", "The ground state's bands, in r²SCAN, touch or overlap only slightly, and that functional can close a real gap."]}, "run_times": {"this_property": ["r²SCAN single point with band energies, 12 runs (14 atoms, 384 k-points, spin-polarised): from 46 s (bands at 170 k-points) to 1.7 min (bands at 704 k-points) on 16 vCPUs (AMD EPYC), summing to 15 min.", "BoltzTraP2, band interpolation and Boltzmann transport, 3 runs (14 atoms, 8 bands): from 3 s (170 irreducible k-points) to 7 s (1,234 irreducible k-points) on 4 vCPUs (AMD EPYC), summing to 14 s.", "BoltzTraP2, band interpolation and Boltzmann transport (14 atoms, 8 bands, 3,522 irreducible k-points): 32 s on 32 vCPUs (AMD EPYC).", "Together these used 4.4 vCPU-hours."]}}